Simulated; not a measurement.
{"formula": "Ti3NbO8", "space_group": "Cmc2_1", "property": "orbital make-up of the electronic states", "method": {"name": "r²SCAN+U (U = 1.4 eV on Ti), with Löwdin's projections of the states", "program": "our DFT code", "known_error": "In our tests on eleven compounds of Cr to Ni, VASP's U, which acts on other orbitals than our DFT code's, gave the d states 1 to 9 points more of the valence edge, in one made the lowest empty state another band's, and moved the d states' centre up by up to 0.4 eV and the anion's p down by up to 0.6 in the five where those were compared, while another choice of orbitals often changes a share by 10 to 60% of itself."}, "notes": ["Our DFT code projects the states on free atoms' orbitals, made orthogonal by Löwdin's method, and our own script averages over energy, so counts and shares are approximate.", "A shell's centre is the mean energy of the middle 80% of its filled states, over all its element's atoms, and its marks are the means around their 10% and 90% points. Its count includes its share of the bonds, so a formally empty shell has one too.", "What a shell has below the lowest energy that is counted, as in the 2s bands of N, O and F, is left out, so its count can be short.", "Energies are from the valence-band top, and states are counted down to −12 eV. A shell may have gaps between its marks, so its centre is a mean and needn't be a level. Weight in a distant band can pull a mark far out, and the centre too.", "The U lowers the filled states of the shell that it acts on and raises the empty ones, so these figures depend on its size.", "The shares of the highest filled and the lowest empty state are means over any states that are degenerate with them. Those within 0.3 eV can differ, since a flatter band nearby can outweigh that state.", "The rest of the states lies in shells that aren't named, such as most elements' outer s, or in no orbital, as between the atoms. Most metals' empty p shells aren't projected on, so their neighbours' counts and shares take in part of that weight.", "The remaining notes are on the crystal's structure and ground state.", "r²SCAN+U can choose the wrong magnetic order, or give one to a crystal that really has none."], "caution": "The crystal's structure or ground state is in some doubt; see the notes after the results.", "values": {"filled_shells": {"Ti 3d": {"electrons_per_atom": 1.9, "centre_eV": -5.31, "lower_mark_eV": -7.1, "upper_mark_eV": -1.1}, "Nb 4d": {"electrons_per_atom": 2.5, "centre_eV": -6.52, "lower_mark_eV": -7.4, "upper_mark_eV": -3.9}, "O 2p": {"electrons_per_atom": 4.9, "centre_eV": -5.1, "lower_mark_eV": -7.1, "upper_mark_eV": -3.4}}, "shares_within_0.3_eV_of_the_valence_band_top_percent": {"Ti 3d": 78, "O 2p": 11, "Nb 4d": 9, "the rest": 2}, "shares_within_0.3_eV_of_the_conduction_band_bottom_percent": {"Ti 3d": 66, "Nb 4d": 21, "O 2p": 10, "the rest": 2}, "shares_of_the_highest_filled_state_percent": {"Ti 3d": 77, "O 2p": 12, "Nb 4d": 9, "the rest": 2}, "shares_of_the_lowest_empty_state_percent": {"Ti 3d": 76, "O 2p": 12, "Nb 4d": 10, "the rest": 2}}, "structure": {"cell": {"a": 5.932, "b": 10.398, "c": 9.249}, "sites": [["Ti", "4a", 0, 0.1716, 0], ["Ti", "8b", 0.2386, 0.4224, 0.0013], ["Nb", "4a", 0, 0.3232, 0.2812], ["O", "4a", 0, 0.0062, 0.0927], ["O", "4a", 0, 0.1678, 0.388], ["O", "4a", 0, 0.3319, 0.8919], ["O", "4a", 0, 0.4764, 0.131], ["O", "8b", 0.2153, 0.2639, 0.1238], ["O", "8b", 0.2414, 0.4104, 0.3891]], "relaxed_in": "r²SCAN+U (U = 1.4 eV on Ti)", "starting_structure": "a calculated one from the Alexandria database"}, "ground_state": {"method": "r²SCAN+U", "program": "our DFT code", "energy_above_hull_meV_per_atom": 103, "magnetic_order": "antiferromagnetic", "kind_of_order_is_decided_in_this_method": false}, "notes_on_the_results": {"notes": ["The remaining notes are on the crystal's structure and ground state.", "The crystal's relaxation began in space group P6_3mc with 24 atoms in the primitive cell, and didn't keep that symmetry.", "Another structure of this formula, one from the Materials Project in space group C2/m, lies 95 meV per atom below the crystal.", "The magnetic order is undecided, since the lowest states are too close to rank with confidence.", "The gap depends on the order: in r²SCAN+U and on the same k-points, another state, with a net moment of 1.0 μB per formula unit, has a gap that is 0.21 eV narrower.", "Where a spin is spread over several atoms, as here, the gap in r²SCAN+U was mostly from a tenth to nearly all of HSE06's in our tests."]}, "run_times": {"this_property": ["Our DFT code, r²SCAN+U single point with density of states (24 atoms, 144 k-points, 726-point k-mesh for the density of states, spin-polarised): 3.0 min on 16 vCPUs (AMD EPYC)."]}}